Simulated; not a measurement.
{"formula": "Ca2YSbO6", "space_group": "R-3", "property": "lattice thermal conductivity", "of": {"temperature_K": 600}, "method": {"name": "the phonons' Boltzmann equation with three-phonon, four-phonon and isotope scattering, and wave-like tunnelling between branches, on forces from r²SCAN", "program": "The DFT code, phono3py 4.13 and FourPhonon 1.3, with our own scripts for the force constants", "known_error": "In our tests near 300 K, some in PBEsol, crystals that were too anharmonic for this method or had imaginary modes came out at 0.3 to 4 times the measured value."}, "notes": ["The crystal is taken as perfectly ordered, and any mixing of its elements on one kind of site, as in a solid solution, would usually lower the conductivity, and greatly if their masses differ widely.", "Wavevectors q are in the reciprocal axes of the conventional cell.", "The values leave out spin–orbit coupling.", "The remaining notes are on the crystal's structure and ground state.", "The gap in r²SCAN is typically 20 to 30% too narrow, by our tests."], "caution": "Some of these results are doubtful; see the notes after them.", "values": {"conductivity_W_per_m_K": null}, "structure": {"cell": {"a": 5.765, "c": 13.951}, "sites": [["Ca", "6c", 0, 0, 0.2703], ["Y", "3a", 0, 0, 0], ["Sb", "3b", 0, 0, 0.5], ["O", "18f", 0.0331, 0.416, 0.2506]], "relaxed_in": "r²SCAN", "starting_structure": "a calculated one, made by putting other elements into a structure from the Materials Project or the Crystallography Open Database and relaxing it with the learned potential PET-OMat"}, "ground_state": {"method": "r²SCAN", "program": "dft", "energy_above_hull_meV_per_atom": 26, "magnetic_order": "none"}, "notes_on_the_results": {"notes": ["The conductivity isn't settled, since at 600 K the calculated widths of its phonons are on average 8.7% of their frequencies, and we trust this perturbation theory only up to 8%. The fitted force constants give no imaginary phonon.", "The solution itself came to 2.33 W/(m K), as a mean over directions. That and the figures below may be far off, and count as no values. In our tests, crystals that were too anharmonic mostly came out at 0.4 to 0.9 times their measured conductivities, but CuI at 4 times. The force constants were fitted to the forces in 142 randomly displaced supercells, with Born charges found by perturbation theory with r²SCAN.", "By direction, the solution came to 2.47 W/(m K) in the plane of a and b, and 2.05 along c.", "The heat capacity is 2.90 MJ/(m³ K). In displacements as large as classical thermal motion's, the cubic forces are 20% of the harmonic ones. The strongest bonds set that figure, which says little of a loosely held atom. Over all the modes, most of which carry little heat, the phonons' widths are on average 8.7% of their frequencies. Four-phonon collisions make 19% of the scattering of those that carry the heat.", "Half of the heat is carried by phonons below 64 cm⁻¹, and nine tenths below 274, in a spectrum that reaches 737 and whose widest gap runs from 496 to 534. Half is carried by free paths of over 9.9 nm, in modes that hold 0.49% of the heat capacity. Half is carried by phonons that are faster than 3.6 km/s, and half by those that live longer than 2.9 ps. These medians follow whichever modes still carry the heat, so more scattering can raise them.", "By frequency, in steps of 50 cm⁻¹ from zero, the shares of the heat are 29, 36, 7, 9, 6, 4, 2, 2 and 1%, with 4% above 450. By branch, counted from the lowest at each wavevector, the first 6 carry 16, 32, 22, 1, 1 and 3%, and the other 24 together 26%.", "These are the 8 modes with the largest shares of the heat on this mesh of 1,215 wavevectors, each with its number of equivalent wavevectors, its frequency, speed and lifetime, and their joint share: branch 3 at q = (1/9, 0, 0), ×6, 56 cm⁻¹, 7.3 km/s, 5.9 ps, 6.3%; branch 2 at q = (1/9, 0, 0), ×6, 31 cm⁻¹, 4.3 km/s, 15 ps, 5.6%; branch 3 at q = (0, 0, 1/5), ×2, 32 cm⁻¹, 6.5 km/s, 24 ps, 4.1%; branch 2 at q = (1/9, 0, 1/5), ×6, 38 cm⁻¹, 4.2 km/s, 13 ps, 3.6%; branch 3 at q = (0, 1/9, 1/5), ×6, 64 cm⁻¹, 7.0 km/s, 4.1 ps, 3.2%; branch 2 at q = (0, 1/9, 1/5), ×6, 34 cm⁻¹, 3.7 km/s, 12 ps, 2.5%; branch 1 at q = (1/9, 0, 1/5), ×6, 36 cm⁻¹, 4.0 km/s, 9.0 ps, 2.3%; branch 3 at q = (1/9, 0, 1/5), ×6, 60 cm⁻¹, 6.5 km/s, 3.2 ps, 2.1%. The modes nearest Γ also stand for the longer waves that the mesh misses, so their shares, and those of the lowest frequencies, depend on the mesh. The four-phonon rates are sampled at random, so the lifetime and share of a mode that is scattered mostly that way can be far off.", "It would be 20% higher without four-phonon scattering, the same with one isotope of each element, and the same by relaxation times, which treat every collision as resisting the flow. Tunnelling between modes gives 33% of it, or 0.77 W/(m K), which is left out of the shares of the heat above. Our own correction for the longest sound waves, which phono3py's mesh samples poorly, gives 9% of the conductivity. In grains of 100 nm, whose walls scatter every phonon, it is 2.04 W/(m K), or 88% as much. That includes 0.76 W/(m K) of tunnelling, which was calculated again with the walls' scattering added to the modes' widths. Of the heat in those grains, tunnelling aside, half is carried below 81 cm⁻¹ and nine tenths below 318, and the lowest three branches carry 62%. With tunnelling, the conductivity within such a grain is 2.20 W/(m K) along a, 2.20 along b and 1.72 along c. Tunnelling isn't calculated again for the mean values without four-phonon scattering and with one isotope of each element, but is held at 0.77 W/(m K).", "By the fitted force constants, the lowest optical mode at Γ is 131 cm⁻¹, moving the atoms mostly along c, with 70% of its kinetic energy on Ca and 25% on O; and the lowest mode of the waves that double the cell, at q = (0, 1/2, 1), is 84 cm⁻¹, with 47% of its kinetic energy on Ca, 24% on Sb and 22% on O. A mode can be low because its atoms are heavy, so these shares needn't show which atom is held most loosely.", "At 600 K its phonons are strongly damped. Heat then also shifts their frequencies, which is left out, and can change the value by a third or more.", "A separate calculation of its harmonic spectrum, by frozen waves, found no imaginary mode at its own wavevectors.", "The remaining notes are on the crystal's structure and ground state.", "The crystal lies 26 meV per atom above another structure of this formula, one from our own calculations in space group P2_1/c."]}, "run_times": {"this_property": ["Drawing of randomly displaced supercells: 1 s on 4 vCPUs (AMD EPYC).", "r²SCAN single point, 112 runs: from 11 s (30 atoms, 9 k-points) to 41 s (40 atoms, 12 k-points) on 4 vCPUs, summing to 39 min.", "r²SCAN single point, 34 runs (50 atoms): from 6 s (9 k-points) to 12 s (12 k-points) on 16 vCPUs (AMD EPYC), summing to 4.8 min.", "r²SCAN DFPT permittivity and Born charges with their ground state (10 atoms, 4×4×4 k-mesh, further k-points of its own for the field's response): 9 s on 4 vCPUs (AMD EPYC 9R45).", "phono3py and FourPhonon, phonon Boltzmann transport with three-phonon scattering and randomly sampled four-phonon processes, after a fit of force constants to given forces (10 atoms, 1,215 three-phonon q-points): 5.2 min on 16 vCPUs (AMD EPYC).", "Together these used 5.2 vCPU-hours."]}}